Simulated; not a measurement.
{"formula": "PbCr3(BO3)4", "space_group": "R32", "property": "plasma frequency and Fermi velocity", "method": {"name": "r²SCAN+U (U = 1 eV on Cr)", "program": "The DFT code and BoltzTraP2 26.3.1", "known_error": "In our tests on 28 metals, its plasma frequencies missed the measured ones by 13% in the median and were mostly too high, most of all in the magnets Fe and FeSn, at 1.7 and 2.6 times the measured."}, "notes": ["BoltzTraP2 interpolated the bands from 344 irreducible k-points. The sums over the Fermi surface are at 300 K, without spin–orbit coupling. The plasma frequency is Drude's, unscreened. All electrons are taken to have one mean free path λ, which isn't calculated. Correlations that make electrons heavier are left out.", "These figures depend on the U, and this method can leave a real Mott insulator metallic.", "These are the figures of the magnetic order that is given, and can change much with that order.", "The remaining notes are on the crystal's structure and ground state.", "r²SCAN+U can choose the wrong magnetic order, or give one to a crystal that really has none."], "caution": "Some of these results are doubtful; see the notes after them.", "values": {"plasma_frequency_eV": 0.3, "rms_fermi_velocity_1e5_m_per_s": 1.08, "resistivity_times_mean_free_path_1e-16_ohm_m2": 663, "lowest_plasma_frequency_eV": 0.2, "highest_plasma_frequency_eV": 0.34, "resistivity_times_mean_free_path_along_best_axis_1e-16_ohm_m2": 550, "resistivity_times_mean_free_path_along_worst_axis_1e-16_ohm_m2": null, "spin_polarisation_of_current_percent": 99}, "structure": {"cell": {"a": 9.535, "c": 7.509}, "sites": [["Pb", "3a", 0, 0, 0], ["Cr", "9d", 0.5563, 0, 0], ["B", "3b", 0, 0, 0.5], ["B", "9e", 0.4429, 0, 0.5], ["O", "9e", 0.5877, 0, 0.5], ["O", "9e", 0.8551, 0, 0.5], ["O", "18f", 0.0314, 0.2214, 0.1879]], "relaxed_in": "r²SCAN+U (U = 1 eV on Cr)", "starting_structure": "a calculated one from the Alexandria database"}, "ground_state": {"method": "r²SCAN+U", "program": "dft", "energy_above_hull_meV_per_atom": 40, "magnetic_order": "ferromagnetic"}, "notes_on_the_results": {"notes": ["The plasma frequency is 0.34 eV in the ab plane and 0.20 along c, with a root mean square of 0.30.", "The resistivity times λ is 550 × 10⁻¹⁶ Ω m² in the ab plane and 1100 along c, with a harmonic mean of 663. A product of over 999 isn't given as a value, since it is only rough, and the k-mesh's noise can make it far too low.", "The mean plasma frequency is 0.30 eV for the majority spin and 0.02 eV for the minority spin, which add in squares. In these sums the two spins have 0.03 and 0.00 states per eV and atom. With one relaxation time, the current's spin polarisation is 99%, in favour of the majority spin.", "A plasma frequency under 0.2 eV may be mostly the k-mesh's noise.", "In this method it has few carriers, whose number rests on a slight overlap of the bands, so these figures are only rough.", "The remaining notes are on the crystal's structure and ground state.", "The crystal comes out as a metal with its U, which suits insulators: a U favours moments, and an order of charges or orbitals that would open a gap can be missed."]}, "run_times": {"this_property": ["r²SCAN+U single point with band energies, 5 runs (20 atoms, 8×8×8 k-mesh, spin-polarised): from 49 s (bands at 55 k-points) to 3.0 min (bands at 320 k-points) on 16 vCPUs (Intel Xeon), summing to 8.7 min.", "BoltzTraP2, band interpolation and Boltzmann transport, 3 runs (20 atoms, 7 bands): from 4 s (146 irreducible k-points) to 6 s (344 irreducible k-points) on 4 vCPUs (AMD EPYC), summing to 15 s.", "Together these used 2.3 vCPU-hours."]}}